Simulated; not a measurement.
{"formula": "Na3ErCl6", "space_group": "P2_1/c", "property": "relaxed structure and formation energy", "method": {"name": "r²SCAN+rVV10", "program": "our DFT code", "known_error": "On compounds with a large volume per atom in our tests, it missed measured formation enthalpies by 0.06 eV per atom and volumes by 1.7% on average. Its competing phases and elements may have used one too. Put on one zero, their energies agreed within 0.13 meV per atom in nine of ten, but about one magnetic run in fifty ended in another state."}, "notes": ["A learned potential took the relaxation's first steps, and DFT finished it. No distortion of lower symmetry was looked for, except any that an order of spins or orbitals brings, so the crystal may be unstable against one.", "The hull is built from a list of measured and predicted phases of these elements, in the same method. Most of those were relaxed by a learned potential and then loosely by DFT, which in a few left the potential's cell as it was.", "A label such as Na1 counts that element's sites, in the structure's order.", "The formation energy is relative to bcc Na, hcp Er (taken without spin, though weak 5d moments would lower that metal by about 20 meV per atom in r²SCAN with 4f frozen) and Cl₂ molecules.", "Er is calculated as trivalent, with its 4f electrons held in the core, so their moment and levels are left out. Its PAW file is pslibrary's, regenerated with an added f projector that was set by agreement with VASP.", "Holding 4f in the core leaves false steps in formation energy from one lanthanide to the next. The energy above the hull mostly cancels these steps. A frozen 4f shell overstates the lanthanides' contraction. In our r²SCAN tests against measured cells, insulators' volumes were typically 2% too large with Pr or Nd and 1 to 2% too small with Dy to Tm, against 0.5% too large with Y, La or Lu.", "The gap in r²SCAN+rVV10 is usually too narrow, but the 4f levels that are left out, above all Pr's and Tb's, can really lie inside a wide gap, and make the real one narrower still."], "values": {"formation_energy_eV_per_atom": -2.372, "energy_above_hull_meV_per_atom": 0, "band_gap_eV": 6.01, "gap_is_direct": true, "least_direct_gap_eV": 6.01, "density_g_per_cm3": 3.11, "volume_Å3_per_atom": 23.99, "magnetic_order_without_4f_moments": "none", "dimensions_of_bonding": 3, "is_polar": false, "nearest_neighbours_Å": {"Er–Cl": 2.59, "Na–Cl": 2.69}, "neighbours": {"Na1": "6 Cl (2 at 2.69, 2 at 2.72 and 2 at 2.81 Å) [NaCl₆ octahedron, angles 86 to 94°]", "Na2": "7 Cl at 2.79 to 3.46 Å [1 more Cl at 3.71 Å]", "Er": "6 Cl (2 at 2.59, 2 at 2.60 and 2 at 2.61 Å) [ErCl₆ octahedron]", "Cl1": "1 Er at 2.59 Å and 4 Na at 2.69 to 3.46 Å", "Cl2": "1 Er at 2.60 Å and 3 Na (1 at 2.72, 1 at 2.84 and 1 at 3.04 Å)", "Cl3": "1 Er at 2.61 Å and 3 Na at 2.81 Å"}, "shortest_distances_of_other_pairs_Å": {"Na–Na": 3.83, "Na–Er": 3.93}, "lowest_mixture_of_other_formulas": [{"formula": "Na2ErCl5", "space_group": "Pnma", "share_of_atoms": 0.8, "formation_energy_eV_per_atom": -2.428, "structure_is_by_analogy": true}, {"formula": "NaCl", "space_group": "Fm-3m", "share_of_atoms": 0.2, "formation_energy_eV_per_atom": -2.147, "structure_is_from": "the Materials Project"}], "energy_above_that_mixture_meV_per_atom": 0}, "measured": ["Measured at an unlisted temperature: a = 6.853 Å, b = 7.260 Å, c = 12.154 Å and β = 123.52° (Meyer et al., Zeitschrift für anorganische und allgemeine Chemie 554, 25, 1987; COD 1538852). The relaxed volume is 4.8% smaller. In the measured cell, the relaxed fractional coordinates put every atom within 0.13 Å of its measured place.", "Measured: volume 25.21 Å³/atom (diffraction)."], "structure": {"cell": {"a": 6.677, "b": 7.204, "c": 11.895, "beta": 123}, "sites": [["Na", "2a", 0, 0, 0], ["Na", "4e", 0.2083, 0.0887, 0.7428], ["Er", "2d", 0.5, 0, 0.5], ["Cl", "4e", 0.114, 0.1796, 0.4317], ["Cl", "4e", 0.254, 0.6934, 0.4217], ["Cl", "4e", 0.4051, 0.0604, 0.2589]], "relaxed_in": "r²SCAN+rVV10", "before_relaxation": {"source": "a measured one from the Crystallography Open Database", "space_group": "P2_1/c", "cell": {"a": 6.853, "b": 7.26, "c": 12.154, "beta": 123.52}, "sites": [["Na", "2a", 0, 0, 0], ["Na", "4e", 0.2197, 0.0754, 0.7423], ["Er", "2d", 0.5, 0, 0.5], ["Cl", "4e", 0.1227, 0.1785, 0.4359], ["Cl", "4e", 0.2562, 0.6947, 0.4237], ["Cl", "4e", 0.3989, 0.0637, 0.2608]]}}, "notes_on_the_results": {"notes": ["Through its 6 Cl, Na1 shares faces with 2 Na, edges with 2 Na, and corners with 4 Na (Na–Cl–Na 106 to 126°) and 6 Er. Through its 7 Cl, Na2 shares a face with 1 Na, edges with 4 Na and 3 Er, and corners with 6 Na and 1 Er. Through its 6 Cl, Er shares edges with 6 Na, and corners with 8 Na.", "Only estimates put some other structures of this formula higher, so one may still be lower. They rest partly on a stored DFT result in VASP's r²SCAN+rVV10, shifted by a fit to the scale of our DFT code's r²SCAN+rVV10, and partly on a structure that a learned potential relaxed, and DFT didn't. The nearest are in space groups R-3 and Fm-3m, and are estimated to lie about 10 and 165 meV per atom higher.", "The relaxed crystal is itself among the listed phases, one from the Materials Project, and the Materials Project or the COD lists a sample in its space group.", "No moments survive from a start with parallel spins.", "The band gap is direct, at Γ."]}, "run_times": {"relaxation_and_ground_state": ["The learned potential PET-OMat, first guess at the structure, which DFT may not use (20 atoms): 14 s on 4 vCPUs (AMD EPYC).", "Our DFT code, r²SCAN+rVV10 single point, 2 runs (20 atoms): 10 s (24 k-points, spin-polarised) and 11 s (90 k-points) on 16 vCPUs (AMD EPYC).", "Our DFT code, r²SCAN+rVV10 relaxation (20 atoms, 24 k-points, 5 steps): 11 s on 16 vCPUs (AMD EPYC).", "Our DFT code, r²SCAN+rVV10 single point with band energies, 2 runs (20 atoms, 24 k-points): 10 s (bands at 33 k-points) and 13 s (bands at 69 k-points) on 16 vCPUs (AMD EPYC).", "Together these used 16 vCPU-minutes."]}}